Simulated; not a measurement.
{"formula": "Y4Co2InGe4", "space_group": "C2/m", "property": "orbital make-up of the electronic states", "method": {"name": "r²SCAN, with Löwdin's projections of the states", "program": "our DFT code", "known_error": "In our tests on 61 crystals, our DFT code and VASP agreed within 0.05 eV on a centre and 1 point on a share nine times in ten, but another choice of orbitals often changes a share by 10 to 60% of itself, and typically moves a centre by 0.1 eV, or by 0.3 for an early metal's d and 0.7 for a metal's p."}, "notes": ["Our DFT code projects the states on free atoms' orbitals, made orthogonal by Löwdin's method, and our own script averages over energy, so counts and shares are approximate.", "A shell's centre is the mean energy of the middle 80% of its filled states, over all its element's atoms, and its marks are the means around their 10% and 90% points. Its count includes its share of the bonds, so a formally empty shell has one too.", "Energies are from the Fermi level, and states are counted down to −12 eV, or −17 for Y 4d, In 5s, In 5p, Ge 4s and Ge 4p. A shell may have gaps between its marks, so its centre is a mean and needn't be a level. Weight in a distant band can pull a mark far out, and the centre too.", "Densities of states are of both spins, and are converged to about 5%, except beside narrow peaks and in dips. Those at the Fermi level are averaged over about 0.1 eV, so beside a steep edge they take in its tail.", "The rest of the states lies in shells that aren't named, such as most elements' outer s, or in no orbital, as between the atoms. Most metals' empty p shells aren't projected on, so their neighbours' counts and shares take in part of that weight.", "The d shell of Y is wide enough to take in part of the neighbours' states, so its weight in the filled states and at the Fermi level can be too high.", "These states are calculated without spin–orbit coupling, which would split In 5p.", "The remaining notes are on the crystal's structure and ground state.", "r²SCAN can give a metal moments that are too large, or that the real one lacks, and can choose the wrong order."], "structure": {"cell": {"a": 15.409, "b": 4.237, "c": 7.06, "beta": 108.38}, "sites": [["Y", "4i", 0.3468, 0, 0.0575], ["Y", "4i", 0.4079, 0, 0.6087], ["Co", "4i", 0.2196, 0, 0.6302], ["In", "2a", 0, 0, 0], ["Ge", "4i", 0.0679, 0, 0.6588], ["Ge", "4i", 0.2062, 0, 0.2704]], "relaxed_in": "r²SCAN", "starting_structure": "a calculated one from the Open Quantum Materials Database"}, "values": {"filled_shells": {"Y 4d": {"electrons_per_atom": 2.2, "centre_eV": -2.41, "lower_mark_eV": -7.4, "upper_mark_eV": -0.5}, "Co 3d": {"electrons_per_atom": 7.9, "centre_eV": -1.98, "lower_mark_eV": -3.5, "upper_mark_eV": -0.7}, "In 5s": {"electrons_per_atom": 1.1, "centre_eV": -5.95, "lower_mark_eV": -8.9, "upper_mark_eV": -2.7}, "In 5p": {"electrons_per_atom": 2.1, "centre_eV": -2.78, "lower_mark_eV": -7.9, "upper_mark_eV": -0.7}, "Ge 4s": {"electrons_per_atom": 1.3, "centre_eV": -8.98, "lower_mark_eV": -10.4, "upper_mark_eV": -5.4}, "Ge 4p": {"electrons_per_atom": 3.1, "centre_eV": -2.93, "lower_mark_eV": -5.4, "upper_mark_eV": -1.0}}, "states_at_the_fermi_level_per_eV_per_atom": 0.31, "mean_states_per_eV_per_atom_in_ranges_from_the_fermi_level": {"−1.5 to 0 eV": 0.75, "−0.3 to 0 eV": 0.4, "0 to 0.3 eV": 0.24, "0 to 1.5 eV": 0.49}, "shares_at_the_fermi_level_percent": {"Y 4d": 42, "Co 3d": 30, "Ge 4p": 17, "In 5p": 6, "Ge 4s": 1, "the rest": 5}, "states_at_the_fermi_level_per_eV_per_atom_of_its_element": {"Y 4d": 0.36, "Co 3d": 0.5, "In 5s": 0.006, "In 5p": 0.2, "Ge 4s": 0.01, "Ge 4p": 0.14}}, "ground_state": {"method": "r²SCAN", "program": "our DFT code", "energy_above_hull_meV_per_atom": 0, "magnetic_order": "antiferromagnetic"}, "notes_on_the_results": {"notes": ["Within 1.5 eV of the Fermi level the density of states, per eV and atom and averaged over about 0.1 eV, is highest (1.13) at −1.00 eV. Within 1.5 eV of the Fermi level it is lowest (0.21) at +0.20 eV."]}, "run_times": {"this_property": ["Our DFT code, r²SCAN single point with density of states (22 atoms, 135 k-points, 800-point k-mesh for the density of states, spin-polarised): 9.6 min on 16 vCPUs (AMD EPYC)."]}}